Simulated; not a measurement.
{"formula": "TiOBr", "space_group": "Pmmn", "property": "the band gap in LAK, TASK, mTASK or HLE17, semilocal stand-ins for a hybrid", "method": {"name": "a meta-GGA made for gaps, starting from the crystal as relaxed in r²SCAN+U+rVV10 (U = 1.4 eV on Ti)", "program": "VASP 6.6.1", "settings": {"functional": "mTASK"}, "run_in": "mTASK", "in_general": "Each meta-GGA is self-consistent on the ground state's structure and magnetic order, without spin–orbit coupling. Against measured gaps, our mean signed errors for s–p semiconductors and for insulators over 4.5 eV were: TASK +0.1 and −0.5 eV, mTASK +0.4 and +0.5, LAK −0.2 and −2.4, HLE17 −0.3 and −1.7, and r²SCAN −0.6 and −2.5. All were low for oxides with empty d shells, and TASK averaged −0.7 in oxides and fluorides. VASP gives the levels, and our own scripts find the band edges. Any check in GPAW calls Libxc through a wrapper of our own for LAK and HLE17, and makes some of its PAW files afresh."}, "structure": {"origin_choice": 2, "cell": {"a": 3.522, "b": 3.777, "c": 8.505}, "sites": [["Ti", "2a", 0.25, 0.25, 0.1106], ["O", "2b", 0.25, 0.75, 0.0495], ["Br", "2b", 0.25, 0.75, 0.6706]], "relaxed_in": "r²SCAN+U+rVV10 (U = 1.4 eV on Ti)", "starting_structure": "a measured one from the Crystallography Open Database"}, "values": {"band_gap_in_mTASK_in_eV": 0.97, "excess_of_the_least_direct_gap_over_the_band_gap_in_mTASK_in_eV": 0.09}, "notes_on_the_results": {"notes": ["Band gap in mTASK, by VASP, on the structure and in the magnetic order that r²SCAN+U+rVV10 gave: 0.97 eV, indirect. The least direct gap is 1.06 eV. That is in the zone of the magnetic cell, which is twice as large as the crystal's primitive cell and folds its bands. It has no U, but was started by a run in r²SCAN with one, in the ground state's filling of the d orbitals, and kept that filling.", "Band gap in r²SCAN+U+rVV10 itself, by our DFT code in the ground state: 1.30 eV, indirect.", "Moments within atomic spheres in mTASK: Ti 0.73 μB (r²SCAN+U+rVV10 has 0.68)."]}, "run_times": {"this_calculation": ["VASP, mTASK ground state and band-edge search, including its r²SCAN+U start (12 atoms, 40 k-points, spin-polarised): 39 min on 16 vCPUs (AMD EPYC)."]}}